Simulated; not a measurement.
{"formula": "Sr2BiZrO6", "space_group": "P2_1/c", "property": "Bader charges", "method": {"name": "r²SCAN, with Bader's analysis of the density", "program": "our DFT code", "known_error": "In our tests on over 100 crystals, our DFT code's and VASP's mean charges of an element differed by 0.01 e in the median, and by about 0.3 e at most, in perchlorates, where our DFT code's match a calculation with all the electrons."}, "notes": ["A Bader charge is not an oxidation state: in a salt it's usually smaller, and in an alloy it also counts how the atoms share the space.", "Our own script averages the atoms' charges, and gives any maximum of the density on a bond between two like atoms of a non-metal or metalloid to those atoms.", "Electrons between the atoms, as in an electride, count as an atom's unless the density has a maximum there.", "The values leave out spin–orbit coupling."], "caution": "The crystal's structure or ground state is in some doubt; see the notes after the results.", "values": {"mean_charges_e": {"Sr": 1.62, "Bi": 2.18, "Zr": 2.62, "O": -1.34}, "mean_basin_volumes_Å3": {"Sr": 16.7, "Bi": 14.9, "Zr": 10.1, "O": 14.8}}, "structure": {"cell": {"a": 5.871, "b": 5.99, "c": 10.209, "beta": 125.04}, "sites": [["Sr", "4e", 0.2603, 0.0437, 0.7497], ["Bi", "2a", 0, 0, 0], ["Zr", "2d", 0.5, 0, 0.5], ["O", "4e", 0.167, 0.0315, 0.2585], ["O", "4e", 0.2605, 0.6988, 0.0468], ["O", "4e", 0.3536, 0.2146, 0.05]], "relaxed_in": "r²SCAN", "starting_structure": "a calculated one from the Alexandria database"}, "ground_state": {"method": "r²SCAN", "program": "our DFT code", "energy_above_hull_meV_per_atom": 55, "magnetic_order": "none"}, "notes_on_the_results": {"notes": ["The remaining notes are on the crystal's structure and ground state.", "By the formula's charges, its Bi has a partly filled s shell, so in the real crystal those ions may split into two valences and open a gap. In our tests BaBiO₃, SrBiO₃ and BiO₂ were metals with one Bi site, but had gaps in lower forms with two."]}, "run_times": {"this_property": ["Our DFT code, r²SCAN single point with Bader charges (20 atoms, 294 k-points): 22 s on 16 vCPUs (AMD EPYC)."]}}